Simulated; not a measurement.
{"material": "amorphous Ge₃₉Si₁₀S₅₁", "family": "infrared chalcogenide glasses", "design": {"base": "S", "second": "Si", "second_percent": 10, "third": "Ge", "third_percent": 39, "fourth": null, "fourth_percent": 0}, "nominal_atomic_percent": {"Ge": 39.0, "S": 51.0, "Si": 10.0}, "method": "A learned potential (a NEP) cooled 6 melts of about 100 atoms (starting temperature 1200 K) at 0.7 K/ps, under 0.3 GPa, and another, PET-MAD, annealed them. r²SCAN+rVV10 then relaxed each glass's atoms and volume at 0 K. The melts were cooled under a load, which was chosen to bring six trial glasses near their measured densities. So fast a quench leaves more disorder than a real glass has, and the composition may really crystallise or unmix. VASP then calculated the cells in r²SCAN+rVV10 at one k-point, without spin. A cell counts as relaxed if no force is over 0.15 eV/Å. A learned potential proposes how the ions follow a strain or a field, and directions in which it slides are pinned. That can leave one cell's modulus a fifth too high. The moduli are Voigt's averages, an upper bound. Neighbours are counted within 0.4 Å of the sum of their covalent radii but not across four-membered rings, and their means are over the atoms. The mean bond length averages each kind of bond's median. The formation energy is from the elements' crystals and molecules, whose runs had their own cutoff and k-meshes, with no correction. The electrons' responses are plain r²SCAN's. The spectrum is of independent electrons on a finer mesh, with the empty bands raised by HSE06's shift. Tauc's line is fitted where α is 100,000 to 400,000 per cm. The index is at 1550 nm, from that spectrum alone. The index leaves out the defects' absorption, below the Tauc gap or under 0.25 eV in r²SCAN. A nearly gapless cell's index can be a fifth from the others'.", "check_against_measurements": {"summary": "Against measurements on chalcogenide films and glasses, this method's mean error, and its root-mean-square error in a change, were: density 3% low and 4% (32 cases, and 1 with no value); Young's modulus 14% low and 20% (32 cases); index 7% high and 11% (18 cases); dielectric constant κ 4% high and 24% (8 cases, and 2 with no value); Tauc gap 22% low and 29% (27 cases). Over amorphous materials of all sorts, they were 1% high and 2% for 50 bond lengths, and 1% high and 13% for 53 coordination numbers. Between like materials the Tauc gap did no better than predicting no change. There were too few cases to judge dielectric constant κ. No formation energy or thermal conductivity was compared.", "properties": {"density": {"bar": "met", "least_change_taken_as_resolved": "10%"}, "Young's modulus": {"bar": "missed, with an error in a change of 20%, against a bar of 13% and 44% for predicting no change", "least_change_taken_as_resolved": "22%"}, "refractive index": {"bar": "missed, with an error in a change of 11%, against a bar of 3.5% and 22% for predicting no change", "least_change_taken_as_resolved": "13%"}, "mean bond length": {"bar": "missed, with an error in a change of 2.7% among films, against a bar of 2% and 22% for predicting no change", "least_change_taken_as_resolved": "4%"}, "mean coordination number": {"bar": "missed, with an error in a change of 13% (15% among films), against a bar of 10% and 69% for predicting no change", "least_change_taken_as_resolved": "17%"}}, "failed": {"Tauc gap, between like materials": "an error in a change of 29%, against a bar of 9% and 24% for predicting no change"}}, "remarks": ["Tauc's line is fitted to the cells' mean r²SCAN spectrum of independent electrons, raised by that much, where α is 100,000 to 400,000 cm⁻¹."], "density_g_per_cm3": {"mean": 3.288, "standard_error": 0.02, "cells": 6}, "youngs_modulus_gpa": {"mean": 31.714, "standard_error": 1.139, "cells": 6}, "refractive_index": {"mean": 2.957, "standard_error": 0.055, "cells": 4}, "static_dielectric_constant": {"mean": 14.946, "standard_error": 0.363, "cells": 4}, "tauc_gap_ev": {"mean": 0.997, "standard_error": 0.151, "cells": 4}, "mean_coordination": {"mean": 2.917, "standard_error": 0.014, "cells": 6}, "mean_bond_length_angstrom": {"mean": 2.325, "standard_error": 0.003, "cells": 6}, "formation_energy_ev_per_atom": {"mean": -0.271, "standard_error": 0.004, "cells": 6}, "reuss_lower_bound_on_youngs_modulus_gpa": 29.377, "neighbours": {"Ge": {"Ge": {"number": 1.65, "median_distance_angstrom": 2.53}, "S": {"number": 1.889, "median_distance_angstrom": 2.339}}, "S": {"Ge": {"number": 1.444, "median_distance_angstrom": 2.339}, "Si": {"number": 0.781, "median_distance_angstrom": 2.135}}, "Si": {"S": {"number": 3.983, "median_distance_angstrom": 2.135}}}, "spectrum": {"note": "Near and below the gap it includes the defect states that so fast a quench leaves.", "photon_energy_ev": [0.5, 1.0, 1.5, 2.0, 2.5, 3.0, 3.5, 4.0], "epsilon_2": [0.0, 0.351, 2.19, 3.127, 4.194, 5.032, 5.773, 7.226]}, "notes_on_the_results": {"remarks": ["HSE06's highest filled and lowest empty levels at Γ, which may be a defect's, lie 0.89, 1.38, 1.18, 1.09 eV apart in the cells. It puts the six levels on each side of the gap 0.41 eV further apart, on average, than r²SCAN does.", "The cells' own indices are 2.990, 2.830, 2.915, 3.088, and those cells' mean density is 3.313 g/cm³."]}, "run_times": ["melt and quench on a learned NEP in LAMMPS, and an anneal on PET-MAD-S 1.6, 6 runs (100 atoms): 1,423 to 1,471 s each on 4 vCPUs (AMD EPYC).", "r²SCAN+rVV10 relaxation in VASP, 6 runs (100 atoms): 451 to 1,882 s each on 16 vCPUs (AMD EPYC).", "r²SCAN response to a field in VASP, 4 runs (100 atoms): 1,420 to 2,083 s each on 16 vCPUs (AMD EPYC, Intel Xeon).", "r²SCAN+rVV10 force constants in VASP, 4 runs (100 atoms): 397 to 1,100 s each on 16 vCPUs (AMD EPYC, Intel Xeon).", "r²SCAN+rVV10 elastic constants in VASP, 6 runs (100 atoms): 708 to 1,444 s each on 16 vCPUs (AMD EPYC, Intel Xeon).", "HSE06 levels in VASP, 4 runs (100 atoms): 108 to 185 s each on 16 vCPUs (AMD EPYC, Intel Xeon).", "r²SCAN optical spectrum in VASP, 4 runs (100 atoms): 402 to 553 s each on 16 vCPUs (AMD EPYC, Intel Xeon)."]}